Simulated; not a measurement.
{"formula": "LiAgIn2S4", "space_group": "I-42m", "property": "relaxed structure and formation energy", "method": {"name": "r²SCAN", "program": "dft", "known_error": "On compounds other than oxides and halides in our tests, it missed measured formation enthalpies by 0.06 eV per atom and volumes by 1.6% on average. Its competing phases and elements may have used any of our builds. Put on one zero, their energies agreed within 0.13 meV per atom in nine of ten, but about one magnetic run in fifty ended in another state."}, "notes": ["A learned potential took the relaxation's first steps, and DFT finished it. No distortion of lower symmetry was looked for, except any that an order of spins or orbitals brings, so the crystal may be unstable against one.", "The hull is built from a list of measured and predicted phases of these elements, in the same method. Most of those were relaxed by a learned potential and then loosely by DFT, which in a few left the potential's cell as it was.", "In our tests the cohesive energies of 22 transition metals missed by 0.4 eV per atom on average, and a compound carries its elements' errors in proportion.", "The formation energy is relative to bcc Li, fcc Ag, tetragonal In and orthorhombic S₈.", "r²SCAN puts Cu's and Ag's filled d levels too high, so such a compound's gap is typically 0.6 to 1.1 eV too narrow, and can close."], "structure": {"cell": {"a": 5.647, "c": 11.828}, "sites": [["Li", "2a", 0, 0, 0], ["Ag", "2b", 0, 0, 0.5], ["In", "4d", 0, 0.5, 0.25], ["S", "8i", 0.2401, 0.2401, 0.1255]], "relaxed_in": "r²SCAN", "before_relaxation": {"source": "a calculated one from the Alexandria database", "space_group": "I-42m", "cell": {"a": 5.688, "c": 11.94}, "sites": [["Li", "2a", 0, 0, 0], ["Ag", "2b", 0, 0, 0.5], ["In", "4d", 0, 0.5, 0.25], ["S", "8i", 0.2404, 0.2404, 0.1251]]}}, "values": {"formation_energy_eV_per_atom": -0.85, "energy_above_hull_meV_per_atom": 6, "cohesive_energy_eV_per_atom": 3.48, "band_gap_eV": 1.5, "gap_is_direct": true, "least_direct_gap_eV": 1.5, "density_g_per_cm3": 4.16, "volume_Å3_per_atom": 23.57, "magnetic_order": "none", "dimensions_of_bonding": 3, "is_polar": false, "nearest_neighbours_Å": {"Li–S": 2.42, "In–S": 2.48, "Ag–S": 2.55}, "neighbours": {"Li": "4 S at 2.42 Å [LiS₄ tetrahedron, angles 105 to 112°]", "Ag": "4 S at 2.55 Å [AgS₄ tetrahedron]", "In": "4 S at 2.48 Å [InS₄ tetrahedron]", "S": "1 Li at 2.42 Å, 2 In at 2.48 Å and 1 Ag at 2.55 Å"}, "shortest_distances_of_other_pairs_Å": {"Li–Ag": 3.99, "In–In": 3.99}, "lowest_mixture_of_other_formulas": [{"formula": "AgInS2", "space_group": "I-42d", "share_of_atoms": 0.5, "formation_energy_eV_per_atom": -0.576, "structure_is_from": "the Materials Project"}, {"formula": "LiInS2", "space_group": "Pna2_1", "share_of_atoms": 0.5, "formation_energy_eV_per_atom": -1.134, "structure_is_from": "the Materials Project"}], "energy_above_that_mixture_meV_per_atom": 6}, "notes_on_the_results": {"notes": ["Through its 4 S, Li shares corners with 4 Ag and 8 In. Through its 4 S, Ag shares corners with 4 Li and 8 In. Through its 4 S, In shares corners with 4 Li, 4 Ag and 4 In (In–S–In 107°).", "Another structure of this formula, one from OQMD in space group I-4, lies 5 meV per atom below the crystal. That structure has a formation energy of −0.855 eV per atom and 23.7 Å³ per atom, and is listed with 8 atoms in its primitive cell. On its own mesh of k-points, that structure's gap is 1.7 eV in r²SCAN.", "No moments survive from a start with parallel spins.", "The band gap is direct, at Γ."]}, "run_times": {"relaxation_and_ground_state": ["The learned potential PET-MAD, first guess at the structure, which DFT may not use (8 atoms): 9 s on 4 vCPUs (Intel Xeon).", "r²SCAN single point, 2 runs (8 atoms): 30 s (75 k-points, spin-polarised) and 30 s (200 k-points) on 4 vCPUs (Intel Xeon).", "r²SCAN relaxation (8 atoms, 75 k-points, 4 steps): 20 s on 4 vCPUs (Intel Xeon).", "r²SCAN single point with band energies, 2 runs (8 atoms, 75 k-points): 17 s (bands at 3 k-points) and 28 s (bands at 38 k-points) on 4 vCPUs (Intel Xeon).", "Together these used 8.9 vCPU-minutes."]}}